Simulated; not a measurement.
{"formula": "Ba5Zn2(BO3)4F2", "space_group": "C2/c", "property": "Seebeck coefficient against doping and temperature", "of": {"carriers": "electrons"}, "method": {"name": "Boltzmann equation at a constant relaxation time, on HSE06's bands with spin–orbit coupling, as our own script fitted them to its levels and r²SCAN's", "program": "The DFT code and BoltzTraP2 26.3.1", "known_error": "In our only tests with gaps over 1 eV in r²SCAN, on three oxides and TiCoSb, whose gaps reach 2.2 eV, it fell short of all 14 measured coefficients, typically by a third. Our checks add no k-points between the lines that a note describes, so a value can occasionally be off by several times what they show, above all where many bands cross near an edge, as in a supercell."}, "notes": ["Each mass is that of one parabolic band with as many electrons and the same conductivity or Seebeck coefficient.", "The values without an axis are for grains of all orientations side by side. In so low a symmetry the axes are the conductivity's principal ones, which are found anew at each doping and temperature.", "While one sign of carrier conducts, the coefficient depends on how the relaxation time changes with energy, and not on its length. The second set of values has scattering in proportion to the density of states, which in doped crystals missed measurements by more, nearly always falling short, and sometimes had the wrong sign.", "The highest power factor is sought among the dopings of 10¹⁷ to 10²¹ per cm³ that give the coefficient the carriers' own sign, and leave the Fermi level within 0.5 eV of the gap.", "Doping only moves the Fermi level in the static crystal's bands, which is crude at 10²¹ per cm³. Phonon drag and polarons are left out, and whether the crystal can be so doped or so heated isn't calculated.", "The remaining notes are on the crystal's structure and ground state.", "The gap in r²SCAN is typically 20 to 30% too narrow, by our tests."], "caution": "Some of these results are doubtful; see the notes after them.", "structure": {"cell": {"a": 25.793, "b": 7.285, "c": 8.008, "beta": 105.55}, "sites": [["Ba", "4e", 0, 0.0692, 0.25], ["Ba", "8f", 0.0747, 0.3893, 0.6651], ["Ba", "8f", 0.1675, 0.0935, 0.4035], ["Zn", "8f", 0.1911, 0.3456, 0.0167], ["B", "8f", 0.0767, 0.1929, 0.03], ["B", "8f", 0.225, 0.3477, 0.7239], ["O", "8f", 0.0244, 0.2525, 0.9605], ["O", "8f", 0.0874, 0.0168, 0.0912], ["O", "8f", 0.1171, 0.3184, 0.0282], ["O", "8f", 0.182, 0.2739, 0.7721], ["O", "8f", 0.2179, 0.4093, 0.556], ["O", "8f", 0.2242, 0.1438, 0.1644], ["F", "8f", 0.0776, 0.3123, 0.3512]], "relaxed_in": "r²SCAN", "starting_structure": "a calculated one from the Materials Project"}, "values": {"net_doping_per_cm3": [1e+18, 1e+19, 1e+20, 1e+21], "seebeck_coefficient_microvolt_per_K": {"300 K": [-418, -226, -77, null], "600 K": [-508, -312, -134, null], "900 K": [-558, -360, -172, null]}, "seebeck_coefficient_with_scattering_by_density_of_states_microvolt_per_K": {"300 K": [-369, -180, -42, null], "600 K": [-456, -261, -92, null], "900 K": [-508, -312, -131, null]}, "seebeck_coefficient_by_axis_microvolt_per_K": {"best conducting": {"300 K": [-421, -230, -84, null], "600 K": [-517, -321, -144, null], "900 K": [-567, -370, -181, null]}, "second": {"300 K": [-419, -228, -82, null], "600 K": [-515, -319, -143, null], "900 K": [-568, -371, -184, null]}, "third": {"300 K": [-410, -218, -56, null], "600 K": [-481, -284, -94, null], "900 K": [-516, -318, -121, null]}}, "conductivity_over_relaxation_time_1e18_per_ohm_m_s": {"300 K": [0.05, 0.49, 4.5, null], "600 K": [0.046, 0.45, 4.2, null], "900 K": [0.042, 0.41, 3.9, null]}, "conductivity_over_relaxation_time_by_axis_1e18_per_ohm_m_s": {"best conducting": {"300 K": [0.063, 0.63, 6.1, null], "600 K": [0.061, 0.61, 5.9, null], "900 K": [0.058, 0.58, 5.6, null]}, "second": {"300 K": [0.048, 0.47, 4.4, null], "600 K": [0.045, 0.45, 4.3, null], "900 K": [0.043, 0.43, 4.1, null]}, "third": {"300 K": [0.038, 0.37, 2.9, null], "600 K": [0.031, 0.3, 2.4, null], "900 K": [0.024, 0.23, 1.9, null]}}, "fermi_level_above_the_conduction_band_bottom_eV": {"300 K": [-0.06, 0.01, 0.13, null], "600 K": [-0.18, -0.06, 0.11, null], "900 K": [-0.32, -0.14, 0.08, null]}, "conductivity_mass_in_electron_masses": {"300 K": [0.57, 0.57, 0.63, null], "600 K": [0.62, 0.62, 0.67, null], "900 K": [0.68, 0.68, 0.73, null]}, "seebeck_mass_in_electron_masses": {"300 K": [0.56, 0.56, 0.57, null], "600 K": [0.56, 0.56, 0.56, null], "900 K": [0.55, 0.55, 0.54, null]}, "highest_power_factor_over_relaxation_time_1e10_W_per_m_K2_s": {"300 K": 3.1, "600 K": 7.6, "900 K": 12}, "doping_at_that_power_factor_per_cm3": {"300 K": 4e+19, "600 K": 8e+19, "900 K": 1e+20}, "seebeck_coefficient_at_that_power_factor_microvolt_per_K": {"300 K": -132, "600 K": -152, "900 K": -163}, "gap_of_these_bands_eV": 5.49}, "ground_state": {"method": "r²SCAN", "program": "dft", "energy_above_hull_meV_per_atom": 0, "magnetic_order": "none"}, "notes_on_the_results": {"notes": ["The bands are r²SCAN's, corrected by a fit to HSE06's own levels at 34 k-points. Near the edges the fit misses a point that is left out of it by about 2 meV, on average.", "The bands have a gap of 5.49 eV, against a gap of 4.33 eV in r²SCAN with spin–orbit coupling.", "The sums count the calculated bands' states within 1.2 eV of the band edges, with BoltzTraP2's limit on the Fermi function's argument (fd._FD_XMAX) set to 60. For the second set, our script finds the mean squared velocity at each energy in bins of 0.005 meV, on up to eight randomly shifted k-meshes.", "BoltzTraP2 interpolated the bands from 575 k-points that symmetry leaves distinct, and misses further points near the edges by about 1 meV. The crystal's lattice planes lie up to 12.4 Å apart, so each k-point near a band edge was put on a line of 16 across the zone, at right angles to those planes. As a check, the sums were repeated with lines of half as many, and with a Fourier series that is smoother from one line to the next, each time with other random shifts. That changes the given tables of Seebeck coefficients and conductivities by 1% or less, with a coefficient's size taken as at least 86 μV/K and at most 500.", "A null Seebeck coefficient at one doping is where the Fermi level would lie over 0.5 eV beyond the gap, which wasn't calculated."]}, "run_times": {"this_property": ["r²SCAN+SOC single point with band energies, 5 runs (50 atoms, 15 k-points): from 51 s (bands at 5 k-points) to 4.9 min (bands at 34 k-points) on 16 vCPUs (Intel Xeon), summing to 11 min.", "Gaussian-process model of a hybrid's correction to the bands, 3 runs: 1 to 2 s each on 4 vCPUs (AMD EPYC), summing to 4 s.", "HSE06+SOC single point with band energies, 5 runs (50 atoms, 6 k-points, bands at 6 k-points, light settings): 4.8 to 8.9 min each on 32 vCPUs (Intel Xeon), summing to 32 min.", "r²SCAN+SOC single point with band energies, 12 runs (50 atoms, 15 k-points): from 1.7 min to 10 min (both of those: bands at 44 k-points) on 16 vCPUs (Intel Xeon), summing to 61 min.", "BoltzTraP2, band interpolation and Boltzmann transport, 3 runs (50 atoms, 24 bands): from 22 s (291 irreducible k-points) to 29 s (575 irreducible k-points) on 4 vCPUs (AMD EPYC), summing to 76 s.", "Together these used 36 vCPU-hours."]}}